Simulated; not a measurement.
{"formula": "RbCaPuBr6", "space_group": "P-31c", "property": "magnetic ground state among collinear orders", "method": {"name": "r²SCAN+rVV10", "program": "dft", "known_error": "On compounds of Ce, Yb and the actinides in our tests, it told rightly whether a magnet has a net moment or is an antiferromagnet in 29 of 41, and gave moments to 30 of 43 that have no magnetic order."}, "notes": ["The moments are spins alone, and a site's is that within a sphere whose radius is about 0.4 of its atom's shortest bond.", "The values with spin–orbit coupling rest on a further run, with no atom moved and the spins started along c. All the others leave it out. A small change in an actinide's spin doesn't show that the coupling matters little.", "A partly filled 5f shell has several states in r²SCAN, and a calculation can end in one that is up to 0.1 eV per atom above the lowest, with another gap and another ranking of the magnetic orders.", "The moments on plutonium are the spins alone, without the orbital moment, which opposes the spin and is usually as large or larger. The real moments on plutonium, and their order, may be quite different, or they may vanish. With five 5f electrons plutonium's real moment is about 1 μB at most, and with six it is zero, so a larger spin here doesn't mean a larger real moment.", "r²SCAN puts the filled 5f levels of plutonium too high and the empty ones too low, so the real gap may be much wider than r²SCAN's, as it was by 1.5 to 2 eV in our tests of three dioxides.", "With spin–orbit coupling a gap in r²SCAN+rVV10 is usually too narrow, so it needn't be nearer the real one than the gap without."], "caution": "Some of these results are doubtful; see the notes after them.", "structure": {"cell": {"a": 7.509, "c": 14.048}, "sites": [["Rb", "2b", 0, 0, 0], ["Ca", "2c", "1/3", "2/3", 0.25], ["Pu", "2d", "2/3", "1/3", 0.25], ["Br", "12i", 0.0006, 0.375, 0.6326]], "relaxed_in": "r²SCAN+rVV10", "starting_structure": "a calculated one from the Alexandria database"}, "values": {"magnetic_order": "ferromagnetic", "kind_of_order_is_decided_in_this_method": false, "net_moment_μB_per_formula_unit": 5.0, "magnetisation_T": 0.17, "site_moments_μB": {"Pu": 4.8}, "with_spin_orbit": {"sizes_of_spin_moments_μB": {"Pu": 4.64}, "net_spin_moment_μB_per_formula_unit": 4.86}, "without_it_on_the_same_k_points": {"sizes_of_spin_moments_μB": {"Pu": 4.8}, "net_spin_moment_μB_per_formula_unit": 5.0}, "list_of_orders_from_another_structure_or_filling": [{"order": "spins opposed in none of the Pu–Pu pairs at 7.51 Å and all at 8.24 Å", "energy_meV_per_magnetic_atom": -0.4}, {"order": "spins opposed in none of the Pu–Pu pairs at 7.51 Å and half at 8.24 Å", "energy_meV_per_magnetic_atom": -0.3}, {"order": "parallel spins", "energy_meV_per_magnetic_atom": 0}, {"order": "spins opposed in all of the Pu–Pu pairs at 7.51 Å and none at 8.24 Å", "energy_meV_per_magnetic_atom": 14.4}]}, "ground_state": {"method": "r²SCAN+rVV10", "program": "dft", "energy_above_hull_meV_per_atom": 35}, "notes_on_the_results": {"notes": ["By their coarse meshes of k-points, the list's energies can be several meV off.", "The runs in the list of orders had another structure, spin state or filling of the orbitals than the ground state, so their energies don't measure the coupling of its spins.", "The magnetic order is undecided, since the lowest states are too close to rank with confidence. One of them has opposed spins and no net moment, and the values are for another.", "This is the lowest state found from 13 collinear starts. The list's distances and energies, per Pu, are from rougher runs with fewer k-points, on one structure close to the final one. With the two compared states relaxed and with the full k-points, the best other state lies within 0.1 meV per Pu of it. The list leaves out further states, from +14.4 up.", "Parallel spins gain 284 meV per Pu on leaving the crystal's symmetry, under which the electrons share a degenerate level's orbitals equally. That comes from filling some of those orbitals rather than others, together with the distortion, and mostly from the filling if the atoms hardly move.", "Spin–orbit coupling, which the search of orders leaves out, splits an f shell's levels by itself, so the real crystal may gain nothing by distorting.", "A distortion to a lower symmetry strains the crystal by up to 0.3% and shifts atoms by up to 0.03 Å, which is averaged out in the structure that is given."]}}